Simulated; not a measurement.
{"formula": "Tl3CeY2Te6", "space_group": "C2/m", "property": "orbital make-up of the electronic states", "method": {"name": "r²SCAN+rVV10, with Löwdin's projections of the states", "program": "our DFT code", "known_error": "In our tests on 61 crystals, our DFT code and VASP agreed within 0.05 eV on a centre and 1 point on a share nine times in ten, but another choice of orbitals often changes a share by 10 to 60% of itself, and typically moves a centre by 0.1 eV, or by 0.3 for an early metal's d and 0.7 for a metal's p."}, "notes": ["Our DFT code projects the states on free atoms' orbitals, made orthogonal by Löwdin's method, and our own script averages over energy, so counts and shares are approximate.", "A shell's centre is the mean energy of the middle 80% of its filled states, over all its element's atoms, and its marks are the means around their 10% and 90% points. Its count includes its share of the bonds, so a formally empty shell has one too.", "Energies are from the valence-band top, and states are counted down to −12 eV, or −17 for Tl 6s, Tl 6p, Ce 5d, Y 4d, Te 5s and Te 5p. A shell may have gaps between its marks, so its centre is a mean and needn't be a level. Weight in a distant band can pull a mark far out, and the centre too.", "The shares of the highest filled and the lowest empty state are means over any states that are degenerate with them. Those within 0.3 eV can differ, since a flatter band nearby can outweigh that state.", "The rest of the states lies in shells that aren't named, such as most elements' outer s, or in no orbital, as between the atoms. Most metals' empty p shells aren't projected on, so their neighbours' counts and shares take in part of that weight.", "The d shells of Ce and Y are wide enough to take in part of the neighbours' states, so their weight in the filled states can be too high.", "These states are calculated without spin–orbit coupling, which would split Ce 4f, Te 5p and Tl 6p.", "The remaining notes are on the crystal's structure and ground state.", "r²SCAN leaves the 4f electron of trivalent Ce at the Fermi level, which can make an insulator a metal. A partly filled 4f shell has several states in r²SCAN, and a calculation can end in one that is up to 0.1 eV per atom above the lowest.", "r²SCAN+rVV10 can choose the wrong magnetic order, or give one to a crystal that really has none."], "caution": "The crystal's structure or ground state is in some doubt; see the notes after the results.", "values": {"filled_shells": {"Tl 6s": {"electrons_per_atom": 1.9, "centre_eV": -5.24, "lower_mark_eV": -6.3, "upper_mark_eV": -1.6}, "Tl 6p": {"electrons_per_atom": 1.0, "centre_eV": null, "lower_mark_eV": null, "upper_mark_eV": -2.0}, "Ce 5d": {"electrons_per_atom": 1.8, "centre_eV": null, "lower_mark_eV": null, "upper_mark_eV": -1.6}, "Ce 4f": {"electrons_per_atom": 1.2, "centre_eV": -0.31, "lower_mark_eV": -1.6, "upper_mark_eV": -0.2}, "Y 4d": {"electrons_per_atom": 1.8, "centre_eV": null, "lower_mark_eV": null, "upper_mark_eV": -1.6}, "Te 5s": {"electrons_per_atom": 1.7, "centre_eV": -11.01, "lower_mark_eV": -11.7, "upper_mark_eV": -9.9}, "Te 5p": {"electrons_per_atom": 4.5, "centre_eV": -2.5, "lower_mark_eV": -4.2, "upper_mark_eV": -1.4}}, "shares_within_0.3_eV_of_the_valence_band_top_percent": {"Ce 4f": 95, "Te 5p": 3, "Tl 6s": 1}, "shares_within_0.3_eV_of_the_conduction_band_bottom_percent": {"Ce 4f": 76, "Y 4d": 11, "Ce 5d": 4, "Te 5p": 3, "Tl 6p": 2, "the rest": 2}, "shares_of_the_highest_filled_state_percent": {"Te 5p": 65, "Tl 6s": 21, "Ce 4f": 12, "Te 5s": 1, "the rest": 1}, "shares_of_the_lowest_empty_state_percent": {"Ce 4f": 88, "Y 4d": 7, "Tl 6p": 2, "Te 5p": 1, "the rest": 2}}, "structure": {"cell": {"a": 7.75, "b": 13.418, "c": 8.473, "beta": 107.75}, "sites": [["Tl", "2a", 0, 0, 0], ["Tl", "4g", 0, 0.3362, 0], ["Ce", "2d", 0, 0.5, 0.5], ["Y", "4h", 0, 0.1671, 0.5], ["Te", "4i", 0.2296, 0, 0.7163], ["Te", "8j", 0.2443, 0.3289, 0.7193]], "relaxed_in": "r²SCAN+rVV10", "starting_structure": "a calculated one from the Alexandria database"}, "ground_state": {"method": "r²SCAN+rVV10", "program": "our DFT code", "energy_above_hull_meV_per_atom": 2, "magnetic_order": "antiferromagnetic", "kind_of_order_is_decided_in_this_method": false}, "notes_on_the_results": {"notes": ["Part of Tl 6p lies far down, among the s bands, which pull its lower mark down to −11.1 eV, and can pull its centre too, which comes out at −4.42 eV, so neither is given as a value.", "Part of Ce 5d lies far down, among the s bands, which pull its lower mark down to −9.7 eV, and can pull its centre too, which comes out at −3.17 eV, so neither is given as a value.", "Part of Y 4d lies far down, among the s bands, which pull its lower mark down to −9.3 eV, and can pull its centre too, which comes out at −3.03 eV, so neither is given as a value.", "The remaining notes are on the crystal's structure and ground state.", "The magnetic order is undecided, since the states that were compared may fill their orbitals differently.", "Beside the open 4f shell of trivalent Ce, the gap in r²SCAN+rVV10 usually opens at the 4f levels, and one of this size was typically a third of HSE06's in our tests."]}, "run_times": {"this_property": ["Our DFT code, r²SCAN+rVV10 single point with density of states, with its SCF unconverged (24 atoms, 75 k-points, 324-point k-mesh for the density of states, spin-polarised): 7.0 min on 16 vCPUs (AMD EPYC).", "Our DFT code, r²SCAN+rVV10 single point with density of states (24 atoms, 75 k-points, 324-point k-mesh for the density of states, spin-polarised): 22 min on 32 vCPUs (Intel Xeon).", "Together these used 14 vCPU-hours."]}}